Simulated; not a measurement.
{"formula": "MnSnS3", "space_group": "Pnma", "property": "band gap", "method": {"name": "HSE06, without phonons or spin–orbit coupling", "program": "dft", "known_error": "In our tests HSE06 left no gap in two magnets that are measured to have one of about 1 eV or more."}, "notes": ["The calculation keeps the crystal's symmetry, so it could miss a gap that needs orbitals or charges to order, or atoms to pair.", "The remaining notes are on the crystal's structure and ground state.", "Without a U, r²SCAN+rVV10 can turn an insulating sulfide or selenide with moments into a metal, as r²SCAN did GaV₄S₈ in our tests, though most such metals had no gap in HSE06 either.", "r²SCAN+rVV10 can give a metal moments that are too large, or that the real one lacks, and can choose the wrong order."], "values": {"band_gap_eV": 0.0}, "structure": {"cell": {"a": 8.648, "b": 3.564, "c": 13.055}, "sites": [["Mn", "4c", 0.1574, 0.25, 0.0491], ["Sn", "4c", 0.0209, 0.25, 0.666], ["S", "4c", 0.0077, 0.25, 0.8978], ["S", "4c", 0.184, 0.25, 0.4891], ["S", "4c", 0.274, 0.25, 0.2107]], "relaxed_in": "r²SCAN+rVV10", "starting_structure": "a calculated one from the Open Quantum Materials Database"}, "ground_state": {"method": "r²SCAN+rVV10", "program": "dft", "energy_above_hull_meV_per_atom": 93, "band_gap_eV": 0.0, "band_gap_with_spin_orbit_eV": 0.0, "magnetic_order": "ferromagnetic"}, "notes_on_the_results": {"notes": ["The valence and conduction bands overlap, by at least 0.44 eV.", "It isn't counted as a half-metal in HSE06: the minority spin has a gap of 1.29 eV, but the Fermi level lies at or beyond its lower edge."]}, "run_times": {"this_property": ["HSE06 single point with band energies, 2 runs (20 atoms, 42 k-points, bands at 12 k-points, spin-polarised): 10 to 11 min each on 32 vCPUs (AMD EPYC).", "PBEsol+U single point, 6 runs (20 atoms, 8 k-points, spin-polarised): 8 to 20 s each on 4 vCPUs (AMD EPYC), summing to 89 s.", "PBEsol+U search for the lowest filling of the orbitals (20 atoms, 8 k-points, spin-polarised, light settings): 14 s on 4 vCPUs (AMD EPYC).", "Together these used 11 vCPU-hours."]}}